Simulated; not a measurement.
{"formula": "Sc8CoZn2", "space_group": "C2/m", "property": "electric field gradients and quadrupole couplings", "method": {"name": "r²SCAN", "program": "dft", "known_error": "In our tests on 74 crystals, none a known magnet or with a U, 83 quadrupole couplings lay typically 10% from the measured ones, but small ones can be far off, and in four salts with nearly degenerate d orbitals Fe's Mössbauer splittings were mostly 1.6 to 3 times too large."}, "notes": ["The gradients are for atoms at rest. Vzz is the tensor's principal value of largest size. A coupling is the size of eQVzz/h, for the isotope's tabulated quadrupole moment Q (Stone, IAEA, INDC(NDS)-0833, 2021). A site's number counts its element's sites in the structure's order.", "The gradients are those of the magnetic state, whose order, uneven filling of the orbitals or slight distortion can give a site a gradient or an asymmetry that the structure's symmetry forbids. Where it makes a site's atoms differ, the largest is given. An NQR line leaves out the hyperfine field of that order, which would split it.", "The remaining notes are on the crystal's structure and ground state.", "r²SCAN puts the magnetic metals Cr, Fe and Co too low in energy beside many of their compounds, so one that has been made can seem unstable, most of all where that element is among its competing phases.", "r²SCAN can give a metal moments that are too large, or that the real one lacks, and can choose the wrong order."], "caution": "Some of these results are doubtful; see the notes after them.", "structure": {"cell": {"a": 16.074, "b": 4.8, "c": 6.265, "beta": 109.49}, "sites": [["Sc", "4i", 0.0909, 0, 0.4386], ["Sc", "4i", 0.1598, 0, 0.9661], ["Sc", "4i", 0.303, 0, 0.6991], ["Sc", "4i", 0.4767, 0, 0.2116], ["Co", "2a", 0, 0, 0], ["Zn", "4i", 0.3195, 0, 0.29]], "relaxed_in": "r²SCAN", "starting_structure": "a calculated one from the Alexandria database"}, "values": {"sites": {"Sc1": {"Vzz_1e21_V_per_m2": -1.28, "asymmetry": 0.57, "Vzz_axis": "at 17° to its shortest bond (to Co)", "isotope": "45Sc", "quadrupole_coupling_size_MHz": 6.78, "highest_NQR_line_MHz": 1.4}, "Sc2": {"Vzz_1e21_V_per_m2": -2.5, "asymmetry": 0.16, "Vzz_axis": "along a (towards a neighbouring Co)", "isotope": "45Sc", "quadrupole_coupling_size_MHz": 13.3, "highest_NQR_line_MHz": 2.84}, "Sc3": {"Vzz_1e21_V_per_m2": -1.08, "asymmetry": 0.43, "Vzz_axis": "at 70° to its shortest bond (to Zn)", "isotope": "45Sc", "quadrupole_coupling_size_MHz": 5.74, "highest_NQR_line_MHz": 1.21}, "Sc4": {"Vzz_1e21_V_per_m2": 1.81, "asymmetry": 0.65, "Vzz_axis": "at 81° to its shortest bond (to Zn)", "isotope": "45Sc", "quadrupole_coupling_size_MHz": 9.65, "highest_NQR_line_MHz": 1.97}, "Co": {"Vzz_1e21_V_per_m2": -2.73, "asymmetry": 0.27, "isotope": "59Co", "quadrupole_coupling_size_MHz": 27.7, "highest_NQR_line_MHz": 5.89}, "Zn": {"Vzz_1e21_V_per_m2": -4.29, "asymmetry": 0.45, "isotope": "67Zn", "quadrupole_coupling_size_MHz": 12.7, "highest_NQR_line_MHz": 3.66}}}, "ground_state": {"method": "r²SCAN", "program": "dft", "energy_above_hull_meV_per_atom": 28, "magnetic_order": "antiferromagnetic", "kind_of_order_is_decided_in_this_method": false}, "notes_on_the_results": {"notes": ["At Co and Zn, a coarser mesh of k-points may change the gradient by up to a quarter, or by 0.04 × 10²¹ V/m² where it is small.", "The remaining notes are on the crystal's structure and ground state.", "The magnetic order is undecided, since the lowest states are too close to rank with confidence."]}, "run_times": {"this_property": ["r²SCAN single point with electric field gradients, 2 runs (22 atoms, spin-polarised): 2.7 min (216 k-points) and 4.8 min (432 k-points) on 16 vCPUs (AMD EPYC)."]}}